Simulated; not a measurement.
{"formula": "NpI2Cl3", "space_group": "Imm2", "property": "Bader charges", "method": {"name": "r²SCAN+rVV10, with Bader's analysis of the density", "program": "our DFT code", "known_error": "In our tests on over 100 crystals, our DFT code's and VASP's mean charges of an element differed by 0.01 e in the median, and by about 0.3 e at most, in perchlorates, where our DFT code's match a calculation with all the electrons."}, "notes": ["Sites are numbered by element in the order of the structure's list, and are given only where an element's atoms differ by 0.05 e or more.", "A Bader charge is not an oxidation state: in a salt it's usually smaller, and in an alloy it also counts how the atoms share the space.", "Our own script averages the atoms' charges, and gives any maximum of the density on a bond between two like atoms of a non-metal or metalloid to those atoms.", "The values leave out spin–orbit coupling.", "The remaining notes are on the crystal's structure and ground state.", "A partly filled 5f shell has several states in r²SCAN, and a calculation can end in one that is up to 0.1 eV per atom above the lowest, with another gap and another ranking of the magnetic orders.", "The ground state's moments on neptunium are the spins alone, without the orbital moments that spin–orbit coupling brings. The real moments on neptunium, and their order, may be quite different, or they may vanish.", "r²SCAN puts the filled 5f levels of neptunium too high and the empty ones too low, so the real gap may be much wider than r²SCAN's, as it was by 1.5 to 2 eV in our tests of three dioxides.", "r²SCAN+rVV10 can choose the wrong magnetic order, or give one to a crystal that really has none."], "values": {"mean_charges_e": {"Np": 2.16, "I": -0.26, "Cl": -0.55}, "charges_of_unlike_sites_e": {"Cl1": -0.64, "Cl2": -0.5}, "mean_basin_volumes_Å3": {"Np": 18.6, "I": 51.1, "Cl": 34.2}}, "structure": {"cell": {"a": 5.36, "b": 7.674, "c": 12.971}, "sites": [["Np", "2a", 0, 0, 0], ["I", "4d", 0, 0.2552, 0.162], ["Cl", "2b", 0, 0.5, 0.4965], ["Cl", "4d", 0, 0.236, 0.8709]], "relaxed_in": "r²SCAN+rVV10", "starting_structure": "a calculated one from the Alexandria database"}, "ground_state": {"method": "r²SCAN+rVV10", "program": "our DFT code", "energy_above_hull_meV_per_atom": 314, "magnetic_order": "antiferromagnetic"}, "notes_on_the_results": {"notes": ["The basins leave out 16% of the cell, where the density is under 0.001 electrons per bohr³."]}, "run_times": {"this_property": ["Our DFT code, r²SCAN+rVV10 single point with Bader charges (12 atoms, 96 k-points, spin-polarised): 1.9 min on 16 vCPUs (Intel Xeon)."]}}